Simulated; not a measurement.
{"formula": "Mg5TiRh6", "space_group": "Cmmm", "property": "optical response and colour of a metal", "method": {"name": "r²SCAN", "program": "dft", "known_error": "In our tests on 21 metals, its reflectance near 633 nm missed the measured one by 4 percentage points in the median, but by 19 to 28 in copper, TiN and AuAl₂, and in an earlier test by 38 in VN."}, "notes": ["The spectrum is that of independent particles, without local fields or spin–orbit coupling. The free electrons' damping isn't calculated, but taken as 0.1 eV. The transitions between bands are smeared by 0.1 eV, and their lifetimes, which would smooth peaks and dips, are left out.", "A reflectance is a flat surface's at normal incidence, and the colour is that of its mirror reflection in daylight. They and ε are means over polarisations. The film is free-standing and has that mean ε, and the sunlight is AM1.5G. The sphere is far smaller than the wavelength, and a value for a range is a mean over photon energy.", "The lowest plasmon is taken as the first energy at which ε₁ rises through zero with an ε₂ under 2, or under 5 if that zero is sharp. The strongest peak of energy loss can lie far higher."], "structure": {"cell": {"a": 4.362, "b": 13.04, "c": 6.186}, "sites": [["Mg", "2a", 0, 0, 0], ["Mg", "4i", 0, 0.3328, 0], ["Mg", "4j", 0, 0.3304, 0.5], ["Ti", "2d", 0, 0, 0.5], ["Rh", "4l", 0, 0.5, 0.2587], ["Rh", "8n", 0, 0.1621, 0.255]], "relaxed_in": "r²SCAN", "starting_structure": "a calculated one from the Alexandria database"}, "values": {"unscreened_plasma_energy_of_free_electrons_eV": 5.56, "least_unscreened_plasma_energy_over_polarisations_eV": 5.36, "polarisation_of_plasmon_and_onset": "none, as they are those of the mean ε", "lowest_plasmon_eV": 7.82, "interband_onset_eV": null, "reflectance_percent": {"450 nm": 53, "550 nm": 54, "633 nm": 54, "650 nm": 53}, "permittivity_at_633_nm": {"ε1": -0.94, "ε2": 19}, "interband_ε2": {"0.5 eV": 60, "0.75 eV": 36, "1 eV": 20, "1.25 eV": 12, "1.5 eV": 14, "2 eV": 18, "3 eV": 13, "5 eV": 6.9}, "plasmonic_quality_−ε1/ε2_at_633_nm": 0.05, "colour_CIELAB": {"L*": 78, "a*": 0, "b*": 1, "C*": 1}, "sunlight_absorbed_by_an_opaque_piece_percent": 38, "daylight_through_a_10_nm_film_percent": 25, "width_of_hyperbolic_range_eV": 0.0, "absorption_of_a_small_sphere_in_water_um2_per_um3": {"400 to 700 nm": 16, "700 to 1350 nm": 7.0}, "mean_interband_ε2_from_800_to_2500_nm": 26}, "ground_state": {"method": "r²SCAN", "program": "dft", "energy_above_hull_meV_per_atom": 0, "magnetic_order": "none"}, "notes_on_the_results": {"notes": ["The free electrons' plasma energy is 5.56 eV (5.9 along a, 5.4 along b and 5.4 along c). With the transitions between bands, the lowest plasmon lies at 7.82 eV, where the mean ε₁ rises through zero and ε₂, with the free electrons' part, is 1.9. By axis, the lowest plasmons are: 7.78 eV along a, none under 8 eV (a zero at 1.59 eV is too damped) along b and 7.85 eV (a zero at 1.71 eV is too damped) along c.", "Up to 8 eV, the mean ε₂ of the transitions between bands has a local peak of 18 at 2.0 eV. It is already over 1 at 0.3 eV, the lowest energy that is looked at, so no onset is given. A clear window, in which it stays under 1 just above the plasmon, is looked for only where the plasmon lies under 5 eV.", "At 633 nm, by axis, ε is −1.7 + 18i along a, −1.4 + 20i along b and 0.25 + 19i along c. Depending on the polarisation, it reflects 54% along a, 55% along b and 52% along c, a contrast of 2 points by the unrounded values.", "Between 0.5 and 5 eV, a small sphere of it in water absorbs with its most prominent peak at 4.24 eV, where its cross-section for each volume is 69 μm² per μm³ and ε is −2.5 + 5.8i for the polarisation that absorbs most. The sphere's plasmon needs ε₁ near −3.5 and a small ε₂.", "From 1.59 eV to 2.02 eV, ε₁ is negative for one polarisation and positive for another. But to count as hyperbolic it has to be larger in size than ε₂ in both, and no such range is 0.05 eV wide. Within that stretch it comes nearest at 1.80 eV, where ε is −2.1 + 18i along a, −0.13 + 20i along b and 1.0 + 17i along c."]}, "run_times": {"this_property": ["r²SCAN single point with independent-particle optics (12 atoms, 320 k-points, 80-point k-mesh for the optics, 174 bands, k·p interpolation between the k-points): 1.8 min on 4 vCPUs (AMD EPYC)."]}}